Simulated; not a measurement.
{"formula": "MgInSn3", "space_group": "Ama2", "property": "band gap", "method": {"name": "HSE06, without phonons or spin–orbit coupling", "program": "dft", "known_error": "In our tests HSE06 closed several narrow gaps, of up to 0.3 eV, and an optical one of 0.75 eV. A zero can also be false where the real crystal has a lower symmetry."}, "notes": ["The remaining notes are on the crystal's structure and ground state.", "r²SCAN puts grey tin, the reference for Sn, about 0.1 eV per atom too far below white tin, the metal (against the real difference in Mehl et al., arXiv:2010.07168). So a metal's formation energy can be about 0.1 eV too high for each Sn atom, as our fit to measured intermetallics also finds, with a wide scatter. That changes its energy above the hull only where elemental Sn is a competing phase."], "structure": {"cell": {"a": 12.591, "b": 8.047, "c": 5.707}, "sites": [["Mg", "4a", 0, 0, 0], ["In", "4b", 0.25, 0.1248, 0.1717], ["Sn", "4b", 0.25, 0.485, 0.2071], ["Sn", "8c", 0.0639, 0.1505, 0.4914]], "relaxed_in": "r²SCAN", "starting_structure": "a calculated one from the Alexandria database"}, "values": {"band_gap_eV": 0.0, "band_gap_with_spin_orbit_eV": null}, "ground_state": {"method": "r²SCAN", "program": "dft", "energy_above_hull_meV_per_atom": 117, "band_gap_eV": 0.0, "band_gap_with_spin_orbit_eV": 0.0, "magnetic_order": "none"}, "notes_on_the_results": {"notes": ["HSE06 with spin–orbit coupling wasn't run, since so plain a metal would have no gap with it either."]}, "run_times": {"this_property": ["HSE06 single point with band energies (10 atoms, 72 k-points, bands at 6 k-points): 41 s on 16 vCPUs (Intel Xeon)."]}}